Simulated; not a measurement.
{"formula": "SrZnSi", "space_group": "P-6m2", "property": "optical response and colour of a metal", "method": {"name": "r²SCAN", "program": "dft", "known_error": "In our tests on 21 metals, its reflectance near 633 nm missed the measured one by 4 percentage points in the median, but by 19 to 28 in copper, TiN and AuAl₂, and in an earlier test by 38 in VN."}, "notes": ["The spectrum is that of independent particles, without local fields or spin–orbit coupling. The free electrons' damping isn't calculated, but taken as 0.1 eV. The transitions between bands are smeared by 0.1 eV, and their lifetimes, which would smooth peaks and dips, are left out.", "A reflectance is a flat surface's at normal incidence, and the colour is that of its mirror reflection in daylight. They and ε are means over polarisations. The film is free-standing and has that mean ε, and the sunlight is AM1.5G. The sphere is far smaller than the wavelength, and a value for a range is a mean over photon energy. The dip is the lowest clear local minimum from 390 to 750 nm, and its place is only rough.", "The lowest plasmon is taken as the first energy at which ε₁ rises through zero with an ε₂ under 2, or under 5 if that zero is sharp. The strongest peak of energy loss can lie far higher. Over 8 eV ε₁ often grazes zero, so the plasmon can be many eV wide, and another zero could have counted. Its energy hasn't been tested against measurement."], "caution": "The crystal's structure or ground state is in some doubt; see the notes after the results.", "structure": {"cell": {"a": 4.226, "c": 4.644}, "sites": [["Sr", "1a", 0, 0, 0], ["Zn", "1d", "1/3", "2/3", 0.5], ["Si", "1f", "2/3", "1/3", 0.5]], "relaxed_in": "r²SCAN", "starting_structure": "a calculated one from the Materials Project"}, "values": {"unscreened_plasma_energy_of_free_electrons_eV": 2.82, "least_unscreened_plasma_energy_over_polarisations_eV": 1.9, "polarisation_of_plasmon_and_onset": "across c", "lowest_plasmon_eV": 12.03, "interband_onset_eV": null, "reflectance_percent": {"450 nm": 26, "550 nm": 50, "633 nm": 51, "650 nm": 51}, "permittivity_at_633_nm": {"ε1": 3.4, "ε2": 19}, "dip_in_reflectance": {"wavelength_nm": 460, "reflectance_percent": 25}, "interband_ε2": {"0.5 eV": 14, "0.75 eV": 7.5, "1 eV": 1.0, "1.25 eV": 13, "1.5 eV": 11, "2 eV": 18, "3 eV": 8.6, "5 eV": 6.2}, "colour_CIELAB": {"L*": 74, "a*": -3, "b*": 25, "C*": 25}, "sunlight_absorbed_by_an_opaque_piece_percent": 58, "daylight_through_a_10_nm_film_percent": 36, "width_of_hyperbolic_range_eV": 0.0, "absorption_of_a_small_sphere_in_water_um2_per_um3": {"400 to 700 nm": 15, "700 to 1350 nm": 3.2}, "mean_interband_ε2_from_800_to_2500_nm": 8.5}, "ground_state": {"method": "r²SCAN", "program": "dft", "energy_above_hull_meV_per_atom": 24, "magnetic_order": "none"}, "notes_on_the_results": {"notes": ["The free electrons' plasma energy is 2.82 eV (3.2 across c and 1.9 along c). The plasmon is given for light polarised across c, where the crystal conducts best. That polarisation's ε₁ first rises through zero at 0.90 eV, but with an ε₂ of 5.1 that is too damped to count as a plasmon. The lowest zero that is sharp, or has little loss, is the plasmon at 12.03 eV. By axis, the lowest plasmons are: none under 8 eV (a zero at 0.90 eV is too damped) across c and 0.59 eV along c.", "Up to 8 eV, the mean ε₂ of the transitions between bands has local peaks of 20 at 1.9 eV and 14 at 3.5 eV. For light polarised across c, the ε₂ of the transitions between bands is already over 1 at 0.3 eV, the lowest energy that is looked at, so no onset is given. A clear window, in which it stays under 1 just above the plasmon, is looked for only where the plasmon lies under 5 eV.", "At 633 nm, by axis, ε is −1.1 + 23i across c and 12 + 10i along c. Depending on the polarisation, it reflects 57% across c and 39% along c, a contrast of 18 points.", "Between 0.5 and 5 eV, a small sphere of it in water absorbs with its most prominent peak at 2.48 eV, where its cross-section for each volume is 30 μm² per μm³ and ε is −1.3 + 6.4i for the polarisation that absorbs most. By 5 eV that cross-section has risen further, to 91. The sphere's plasmon needs ε₁ near −3.5 and a small ε₂.", "From 3.50 eV to 5.26 eV, ε₁ is negative for one polarisation and positive for another, and that is the widest of several such stretches. But to count as hyperbolic it has to be larger in size than ε₂ in both, and no such range is 0.05 eV wide. Within that stretch it comes nearest at 4.18 eV, where ε is −5.1 + 11i across c and 5.4 + 11i along c.", "The remaining notes are on the crystal's structure and ground state.", "The crystal lies 24 meV per atom above another structure of this formula, one from the Materials Project in space group P6_3/mmc."]}, "run_times": {"this_property": ["r²SCAN single point with independent-particle optics (3 atoms, 10×10×10 k-mesh, 40 bands, k·p interpolation between the k-points): 45 s on 4 vCPUs (Intel Xeon)."]}}